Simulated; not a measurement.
{"material": "amorphous SiO₂/largely crystalline HfO₂ with an oxide layer of Ca, at 3.6×10¹⁴ cations/cm²", "family": "thinner and thicker dipole layers between amorphous silica and largely crystalline hafnia", "design": {"dopant": "Ca", "codopant": null, "share": 50, "cations": 4}, "added_cations_1e14_per_cm2": {"Ca": 3.63}, "method": "Learned potentials made this structure. NEP89 quenched the two films, and PET-MAD relaxed them, and then, with every mass set to 25 u, melted the middle of the stack at 5000 K, held it at 3200 K for 4.5 ps, cooled it to 1400 K in 9 ps and then to 100 K, and relaxed it. r²SCAN at 500 eV (PAW, Γ point, dipole correction) then relaxed it for up to 12 steps, towards 0.12 eV/Å. Atoms tagged 0 stayed where the potentials put them, and those tagged 2 moved as one body. The undoped stacks' and crystalline oxides' values were calculated beforehand in the DFT code, with the same PAW files. A threshold shift is the vacuum step of a blank, which is the same stack with a layer of HfO₂, less this stack's. The blank's layer has as many cations as this one. What HSE06 adds to the blank is taken from a blank with eight. No cell was tested for whether bonds still join the silica to the hafnia.", "check_against_measurements": "At this dose the method failed its check. With La, Al and Y, mean shifts from the blank were 0.165 V off, where predicting no shift gives 0.166, though the three came out in the measured order. From the stack with no layer, which wasn't the check's zero, they were 0.05 V off. The measured values were interpolated or scaled from other doses, and the other elements and quantities are unchecked at this one. No measured shift was compared for Ca.", "limits": "There is no silicon channel, gate metal or fixed charge, and the layer was put at the interface by hand. The potentials have no explicit long-range electrostatics. PET-MAD's energies favour large dipoles more than r²SCAN's do, so it probably exaggerates differences between layers. The slab's free faces can set its gap. The melt's height is fixed by an assumed volume for each oxide, which the added thickness mostly repeats.", "note": "This is one small glass. Its step scatters from glass to glass by 0.6 to 1.2 V, depending on the layer, so only the mean of many is a prediction. A state's shares are as the DFT code divides it among the atoms, and another division would give other shares.", "zero_of_the_shifts": "The blank only adds HfO₂ to HfO₂, which should shift nothing, yet its vacuum step lies 0.21 ± 0.05 V from that of the stack with no layer, for an unknown cause. So the zero of these shifts is unsure by about that much, and those from the blank were mostly more negative than the measured ones.", "threshold_shift_of_all_cells_V": {"mean": -0.455, "standard_error": 0.08, "cells": 128, "mean_from_the_stack_with_no_layer": -0.241}, "r2SCAN": {"vacuum_step_hafnia_less_silica_eV": -2.465, "slab_gap_eV": 2.652, "highest_filled_state_shares": {"O": 0.94, "Si": 0.04, "Hf": 0.01, "Ca": 0.02}, "lowest_empty_state_shares": {"O": 0.4, "Si": 0.0, "Hf": 0.6, "Ca": 0.0}, "threshold_shift_V": 1.506, "largest_force_left_eV_per_angstrom": 0.116, "dopants": {"Ca": {"effective_coordination_number": 4.14, "oxygen_bond_angstrom": 2.286, "share_of_its_oxygens_on_Si": 0.88, "share_of_its_oxygens_on_Hf": 0.44}}, "Si_O_Si_bridges": 41, "oxygens_on_one_Si": 14, "O_O_bonds": 0}, "structure_from_the_learned_potentials": {"cell_angstrom": [10.5, 10.5, 27.0], "elements": "O O O Si O O Si Si O O O O O O Si O O Si Si O O O Si O O Si Si Si Si O O O Si Si O O O O O O O O O Si O Si O O O O O O Si Si Si O Si O Si O Si O O Si O Si Si O O O O O O O Hf O O O Hf O O O Hf O O O O Hf Hf Hf O Hf Hf Hf O Hf Hf O Hf O Hf Hf O O O Hf Hf O O O O O Hf O O O Hf O O O Hf Hf O Hf O Hf Hf O O O O O O O O O Hf O O O O O O O Ca O Ca O Ca O Ca O", "tags": "00101011101100111000011000001111010101111000110011001100011111110000110021212221121112122211212111211121221221111212221222212111111222112222121211111111", "positions_angstrom": [[1.993, 1.491, 8.699], [4.124, 2.274, 7.302], [8.391, 1.27, 14.476], [9.264, 4.665, 5.778], [3.133, 9.477, 9.848], [5.684, 2.677, 5.271], [4.632, 9.495, 9.291], [5.322, 3.983, 9.867], [5.462, 0.071, 10.188], [8.797, 4.752, 7.332], [5.87, 2.694, 10.747], [8.617, 9.13, 10.138], [2.145, 7.383, 7.762], [10.11, 0.345, 8.454], [5.939, 6.903, 10.36], [1.35, 9.983, 11.815], [3.773, 3.561, 9.454], [0.971, 0.713, 7.692], [4.201, 2.12, 5.696], [4.209, 0.537, 5.334], [8.827, 8.846, 5.788], [2.497, 1.712, 17.702], [8.63, 10.382, 9.082], [0.707, 1.694, 6.409], [6.186, 9.282, 5.767], [2.077, 8.446, 6.53], [9.853, 7.606, 6.097], [4.667, 9.713, 6.155], [3.024, 7.424, 13.522], [6.75, 0.717, 12.384], [10.06, 4.63, 14.834], [6.395, 4.42, 8.738], [0.854, 7.152, 8.727], [0.815, 3.553, 14.822], [7.365, 2.613, 7.401], [5.202, 5.442, 10.682], [4.688, 10.034, 7.744], [9.797, 4.907, 11.385], [3.099, 7.9, 11.935], [1.012, 8.027, 10.078], [1.81, 5.374, 11.786], [10.065, 7.369, 7.724], [2.804, 2.816, 5.123], [7.881, 3.848, 8.319], [5.18, 7.933, 9.36], [9.609, 3.297, 10.911], [1.689, 9.894, 7.134], [1.978, 3.761, 7.4], [0.716, 3.264, 10.398], [8.882, 7.652, 12.364], [3.549, 8.567, 5.854], [7.71, 10.076, 7.791], [6.962, 0.528, 14.007], [0.822, 4.884, 10.656], [2.926, 2.761, 8.269], [8.186, 3.61, 5.105], [1.425, 3.113, 6.015], [5.626, 1.273, 14.678], [8.045, 7.89, 11.063], [7.836, 1.024, 9.914], [6.502, 1.139, 10.837], [9.171, 2.223, 11.931], [3.853, 5.976, 13.901], [2.126, 8.887, 11.0], [9.304, 6.249, 5.361], [7.235, 2.443, 5.779], [7.643, 9.903, 6.18], [7.726, 0.898, 5.489], [8.698, 3.439, 9.589], [0.824, 5.623, 9.232], [0.268, 4.088, 5.444], [0.856, 7.983, 5.546], [8.335, 4.989, 21.843], [7.382, 5.118, 17.936], [1.79, 3.236, 21.467], [7.982, 0.112, 17.087], [8.332, 1.49, 21.838], [0.319, 10.237, 20.081], [9.705, 8.486, 20.368], [2.081, 8.68, 17.883], [10.363, 10.202, 16.151], [0.317, 3.238, 20.08], [3.689, 8.58, 16.403], [4.835, 3.372, 16.312], [7.948, 3.132, 16.683], [3.042, 10.244, 19.884], [10.069, 8.5, 18.277], [1.791, 10.237, 21.469], [1.791, 6.736, 21.463], [7.042, 6.736, 21.471], [0.391, 2.743, 16.214], [1.244, 3.178, 18.108], [4.457, 8.489, 20.365], [1.278, 10.469, 17.579], [3.085, 8.489, 21.835], [6.246, 6.748, 17.797], [8.972, 8.592, 16.62], [4.876, 8.418, 18.299], [7.038, 3.236, 21.467], [2.304, 4.179, 15.097], [6.201, 3.465, 17.814], [8.976, 5.192, 16.533], [0.642, 1.488, 21.895], [6.379, 7.847, 11.675], [3.086, 4.986, 21.833], [9.705, 1.487, 20.368], [9.114, 1.514, 16.294], [5.894, 8.491, 21.895], [5.567, 3.236, 20.077], [7.21, 9.501, 14.488], [2.172, 4.875, 17.692], [10.154, 4.935, 18.189], [4.347, 1.274, 16.202], [3.044, 6.738, 19.879], [7.441, 8.363, 17.964], [5.57, 6.739, 20.081], [4.452, 1.486, 20.368], [0.644, 4.99, 21.893], [7.538, 6.733, 9.963], [8.293, 10.237, 19.884], [7.04, 10.237, 21.467], [9.703, 4.987, 20.368], [8.336, 8.487, 21.841], [3.66, 5.224, 16.174], [0.644, 8.484, 21.894], [1.134, 6.819, 17.836], [6.377, 10.05, 18.103], [5.432, 1.505, 18.112], [1.525, 7.458, 14.014], [10.304, 1.496, 18.267], [7.806, 6.803, 16.03], [8.292, 6.737, 19.885], [0.32, 6.736, 20.073], [5.893, 4.987, 21.892], [5.254, 10.008, 16.49], [10.255, 6.895, 16.393], [4.456, 4.987, 20.363], [5.891, 1.486, 21.894], [3.038, 3.233, 19.88], [3.084, 1.489, 21.843], [4.862, 5.056, 18.212], [8.289, 3.241, 19.883], [5.118, 6.779, 16.186], [5.572, 10.238, 20.075], [10.479, 0.761, 12.846], [1.09, 2.629, 13.571], [6.181, 7.634, 14.023], [3.996, 8.467, 14.402], [3.087, 4.074, 12.857], [2.768, 10.42, 16.074], [10.428, 6.34, 13.151], [2.569, 6.872, 16.405]]}, "structure_after_r2SCAN": {"cell_angstrom": [10.5, 10.5, 27.0], "elements": "O O O Si O O Si Si O O O O O O Si O O Si Si O O O Si O O Si Si Si Si O O O Si Si O O O O O O O O O Si O Si O O O O O O Si Si Si O Si O Si O Si O O Si O Si Si O O O O O O O Hf O O O Hf O O O Hf O O O O Hf Hf Hf O Hf Hf Hf O Hf Hf O Hf O Hf Hf O O O Hf Hf O O O O O Hf O O O Hf O O O Hf Hf O Hf O Hf Hf O O O O O O O O O Hf O O O O O O O Ca O Ca O Ca O Ca O", "tags": "00101011101100111000011000001111010101111000110011001100011111110000110021212221121112122211212111211121221221111212221222212111111222112222121211111111", "positions_angstrom": [[1.993, 1.491, 8.699], [4.124, 2.274, 7.302], [8.477, 1.967, 14.237], [9.264, 4.665, 5.778], [3.059, 9.595, 9.677], [5.684, 2.677, 5.271], [4.6, 9.524, 9.266], [5.319, 4.001, 9.83], [5.434, 0.064, 10.208], [8.797, 4.752, 7.332], [5.862, 2.722, 10.711], [8.591, 9.162, 10.122], [2.145, 7.383, 7.762], [10.11, 0.345, 8.454], [5.86, 6.954, 10.342], [1.369, 10.058, 11.739], [3.773, 3.594, 9.436], [0.971, 0.713, 7.692], [4.201, 2.12, 5.696], [4.209, 0.537, 5.334], [8.827, 8.846, 5.788], [2.708, 2.411, 17.387], [8.628, 10.415, 9.064], [0.707, 1.694, 6.409], [6.186, 9.282, 5.767], [2.077, 8.446, 6.53], [9.853, 7.606, 6.097], [4.667, 9.713, 6.155], [3.214, 7.9, 13.348], [6.816, 0.786, 12.319], [10.332, 5.316, 14.547], [6.404, 4.46, 8.736], [0.854, 7.152, 8.727], [1.056, 4.197, 14.536], [7.365, 2.613, 7.401], [5.163, 5.459, 10.698], [4.688, 10.034, 7.744], [9.89, 4.895, 11.389], [3.254, 8.111, 11.72], [0.997, 8.035, 10.093], [1.896, 5.56, 11.637], [10.065, 7.369, 7.724], [2.804, 2.816, 5.123], [7.881, 3.848, 8.319], [5.089, 7.936, 9.317], [9.707, 3.293, 10.854], [1.689, 9.894, 7.134], [1.978, 3.761, 7.4], [0.809, 3.297, 10.327], [8.661, 7.796, 12.428], [3.549, 8.567, 5.854], [7.71, 10.076, 7.791], [7.152, 1.055, 13.9], [0.887, 4.899, 10.617], [2.926, 2.761, 8.269], [8.186, 3.61, 5.105], [1.425, 3.113, 6.015], [5.814, 1.885, 14.434], [7.932, 7.988, 11.04], [7.799, 1.065, 9.844], [6.487, 1.169, 10.775], [9.374, 2.1, 11.775], [4.116, 6.523, 13.772], [2.136, 9.004, 10.87], [9.304, 6.249, 5.361], [7.235, 2.443, 5.779], [7.643, 9.903, 6.18], [7.726, 0.898, 5.489], [8.705, 3.475, 9.6], [0.802, 5.626, 9.192], [0.268, 4.088, 5.444], [0.856, 7.983, 5.546], [8.6, 5.761, 21.513], [7.606, 5.869, 17.66], [2.056, 4.008, 21.137], [8.172, 1.011, 16.879], [8.598, 2.261, 21.509], [0.585, 11.009, 19.752], [9.971, 9.258, 20.038], [2.296, 9.428, 17.566], [10.516, 10.969, 15.713], [0.583, 4.01, 19.75], [3.876, 9.303, 16.116], [5.071, 4.096, 15.978], [8.155, 3.937, 16.327], [3.308, 11.016, 19.554], [10.304, 9.382, 17.9], [2.057, 11.009, 21.139], [2.057, 7.507, 21.133], [7.308, 7.508, 21.141], [0.596, 3.465, 15.958], [1.483, 3.895, 17.789], [4.723, 9.261, 20.036], [1.397, 11.162, 17.214], [3.351, 9.261, 21.505], [6.473, 7.503, 17.495], [9.095, 9.358, 16.194], [5.102, 9.148, 17.998], [7.304, 4.008, 21.138], [2.572, 4.736, 14.831], [6.428, 4.217, 17.478], [9.184, 5.934, 16.215], [0.908, 2.26, 21.565], [6.27, 7.988, 11.591], [3.351, 5.758, 21.504], [9.971, 2.259, 20.038], [9.303, 2.305, 15.968], [6.16, 9.262, 21.566], [5.833, 4.008, 19.748], [7.593, 10.096, 14.592], [2.367, 5.599, 17.389], [10.369, 5.726, 17.869], [4.481, 2.011, 15.937], [3.309, 7.51, 19.55], [7.651, 9.147, 17.596], [5.835, 7.51, 19.751], [4.718, 2.258, 20.038], [0.91, 5.762, 21.563], [7.469, 6.77, 9.995], [8.559, 11.009, 19.554], [7.306, 11.009, 21.138], [9.969, 5.759, 20.038], [8.601, 9.259, 21.511], [3.874, 5.919, 15.889], [0.91, 9.256, 21.564], [1.304, 7.578, 17.488], [6.588, 10.831, 17.784], [5.61, 2.278, 17.821], [1.703, 7.826, 13.784], [10.515, 2.224, 17.956], [7.969, 7.492, 15.716], [8.557, 7.509, 19.555], [0.585, 7.508, 19.744], [6.159, 5.759, 21.562], [5.385, 10.761, 16.236], [10.407, 7.678, 16.075], [4.722, 5.759, 20.034], [6.157, 2.258, 21.564], [3.304, 4.004, 19.551], [3.35, 2.26, 21.514], [5.087, 5.795, 17.891], [8.555, 4.012, 19.554], [5.321, 7.527, 15.91], [5.837, 11.01, 19.745], [10.909, 1.082, 12.882], [1.255, 3.135, 13.386], [6.481, 8.186, 13.879], [4.118, 9.064, 14.114], [3.496, 4.643, 12.633], [2.917, 11.133, 15.718], [10.629, 6.833, 12.731], [2.781, 7.583, 16.133]]}, "run_times": ["melt and quench of 2 cells with the learned potential PET-MAD, 64 runs (152 atoms): 1,801 to 5,402 s each on 4 vCPUs (AMD EPYC, Intel Xeon).", "r²SCAN relaxation, 128 runs (152 atoms): 85 to 883 s each on 16 vCPUs (AMD EPYC, Intel Xeon).", "HSE06 single point, 4 runs (152 atoms): 352 to 643 s each on 16 vCPUs (AMD EPYC, Intel Xeon)."]}